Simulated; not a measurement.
{"formula": "EuWF6", "space_group": "C2/m", "property": "band gap", "method": {"name": "HSE06, without phonons or spin–orbit coupling", "program": "our DFT code", "known_error": "In our tests on three rock-salt chalcogenides of divalent europium, HSE06's gap was 1 to 1.5 eV narrower than the measured one, and we have no test on its other compounds."}, "notes": ["Whether the gap is direct is judged in the zone of the magnetic cell, which is twice as large as the crystal's primitive cell and folds its bands.", "With divalent europium this gap depends on the code: VASP's is usually about 0.3 eV narrower than our DFT code's.", "HSE06 with spin–orbit coupling isn't set up here for magnets.", "Spin–orbit coupling, which is left out, may change this gap.", "An atomic sphere holds only a third to three quarters of a 4d or 5d ion's spin.", "The remaining notes are on the crystal's structure and ground state.", "r²SCAN can make the volume of a compound of divalent Eu 5% too small.", "The magnetic orders were compared without spin–orbit coupling, which is strong on W, and can change which is lowest.", "r²SCAN+U can choose the wrong magnetic order, or give one to a crystal that really has none.", "With a U, an order of the d orbitals can distort a crystal far more than it really does."], "caution": "Some of these results are doubtful; see the notes after them.", "values": {"band_gap_eV": 0.4, "gap_type": "direct", "least_direct_gap_eV": 0.4, "band_gap_with_spin_orbit_eV": null, "sizes_of_the_largest_moments_within_atomic_spheres_μB": {"Eu": 6.66, "W": 1.02}}, "structure": {"cell": {"a": 10.576, "b": 6.114, "c": 6.11, "beta": 125.19}, "sites": [["Eu", "2a", 0, 0, 0], ["W", "2d", 0, 0.5, 0.5], ["F", "4i", 0.2662, 0, 0.3126], ["F", "8j", 0.0243, 0.2691, 0.7521]], "relaxed_in": "r²SCAN+U (U = 3 eV on W)", "starting_structure": "a calculated one, made by putting other elements into a structure from the Materials Project or the Crystallography Open Database and relaxing it with the learned potential PET-OMat"}, "ground_state": {"method": "r²SCAN+U", "program": "our DFT code", "energy_above_hull_meV_per_atom": 46, "band_gap_eV": 0.0, "band_gap_with_spin_orbit_eV": 0.0, "magnetic_order": "antiferromagnetic"}, "notes_on_the_results": {"notes": ["Those differ slightly, which adds to the error of any difference between the runs, and can by itself fail a check.", "The remaining notes are on the crystal's structure and ground state.", "The crystal's relaxation began in space group Fm-3m with 8 atoms in the primitive cell, and didn't keep that symmetry.", "r²SCAN puts europium's filled 4f states too high, which often closes a gap. In that functional the crystal's electrons nearly fill whole bands, so the real one may well be a semiconductor."]}, "run_times": {"this_property": ["Our DFT code, HSE06 single point with band energies, 2 runs (16 atoms, 60 k-points, spin-polarised): 16 min (bands at 9 k-points) and 18 min (bands at 5 k-points) on 16 vCPUs (Intel Xeon).", "Our DFT code, HSE06 single point with band energies (16 atoms, 60 k-points, bands at 9 k-points, spin-polarised): 5.5 min on 32 vCPUs (AMD EPYC).", "Our DFT code, PBEsol+U single point (16 atoms, 8 k-points, spin-polarised): 26 s on 4 vCPUs (Intel Xeon).", "Our DFT code, PBEsol+U search for the lowest filling of the orbitals (16 atoms, 8 k-points, spin-polarised, light settings): 4.0 min on 4 vCPUs (Intel Xeon).", "Our DFT code, PBEsol+U single point (16 atoms, 8 k-points, spin-polarised): 14 s on 4 vCPUs (Intel Xeon).", "Together these used 12 vCPU-hours."]}}